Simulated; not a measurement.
{"formula": "C11H22N2S4", "space_group": "P2_1", "property": "band gap", "method": {"name": "HSE06, without phonons or spin–orbit coupling, but for the values that name the coupling", "program": "dft", "known_error": "In our tests on crystals of molecules or rare-gas atoms, HSE06's gap was 2 to 4.6 eV narrower than our G₀W₀'s and 3.8 narrower than one measured band gap, though 0.3 above one edge of absorption."}, "notes": ["Coordinates of k are in the reciprocal axes of the conventional cell."], "structure": {"cell": {"a": 9.356, "b": 7.345, "c": 11.011, "beta": 99.22}, "sites": [["C", "2a", 0.0492, 0, 0.0693], ["C", "2a", 0.092, 0.7245, 0.5655], ["C", "2a", 0.1688, 0.8351, 0.3446], ["C", "2a", 0.1954, 0.943, 0.1396], ["C", "2a", 0.2465, 0.153, 0.3167], ["C", "2a", 0.2662, 0.57, 0.7654], ["C", "2a", 0.3306, 0.2429, 0.7765], ["C", "2a", 0.3385, 0.4214, 0.0496], ["C", "2a", 0.4092, 0.1759, 0.352], ["C", "2a", 0.4251, 0.4519, 0.946], ["C", "2a", 0.4514, 0.2033, 0.703], ["H", "2a", 0.0025, 0.6877, 0.4937], ["H", "2a", 0.0354, 0.4128, 0.9048], ["H", "2a", 0.0233, 0.1411, 0.0886], ["H", "2a", 0.0485, 0.987, 0.9703], ["H", "2a", 0.0547, 0.7898, 0.6437], ["H", "2a", 0.1923, 0.1853, 0.3945], ["H", "2a", 0.2157, 0.7999, 0.1229], ["H", "2a", 0.2043, 0.2474, 0.2429], ["H", "2a", 0.2239, 0.218, 0.7224], ["H", "2a", 0.2573, 0.5276, 0.0507], ["H", "2a", 0.2831, 0.023, 0.1117], ["H", "2a", 0.2821, 0.2908, 0.0382], ["H", "2a", 0.3388, 0.1521, 0.856], ["H", "2a", 0.4105, 0.4203, 0.1379], ["H", "2a", 0.4331, 0.3157, 0.3824], ["H", "2a", 0.4533, 0.0848, 0.4269], ["H", "2a", 0.445, 0.061, 0.6744], ["H", "2a", 0.4417, 0.2885, 0.621], ["H", "2a", 0.4652, 0.1499, 0.2741], ["H", "2a", 0.4709, 0.5888, 0.9505], ["H", "2a", 0.4422, 0.7264, 0.2422], ["H", "2a", 0.5141, 0.3543, 0.9518], ["N", "2a", 0.2039, 0.9693, 0.2725], ["N", "2a", 0.3364, 0.4292, 0.825], ["S", "2a", 0.1056, 0.6317, 0.293], ["S", "2a", 0.1787, 0.5138, 0.615], ["S", "2a", 0.2003, 0.8922, 0.504], ["S", "2a", 0.2645, 0.7802, 0.8238]], "relaxed_in": "r²SCAN+rVV10", "starting_structure": "a measured one from the Crystallography Open Database"}, "values": {"band_gap_eV": 4.08, "gap_type": "direct", "valence_top_at": "zone-boundary point k = (0.5, 0, −0.5)", "conduction_bottom_at": "zone-boundary point k = (0.5, 0, −0.5)", "least_direct_gap_eV": 4.08, "band_gap_with_spin_orbit_eV": 4.08}, "ground_state": {"method": "r²SCAN+rVV10", "program": "dft", "energy_above_hull_meV_per_atom": 116, "band_gap_eV": 3.22, "magnetic_order": "none"}, "notes_on_the_results": {"notes": ["The valence bands are as high at the zone-boundary point k = (0, 0, 0.5), to within 0.01 eV.", "Spin–orbit coupling doesn't change the gap in r²SCAN on this structure, and so is taken not to change HSE06's.", "The remaining notes are on the crystal's structure and ground state.", "Its volume ends 7% smaller than in the measured structure from which it began. The calculation leaves out thermal and zero-point expansion."]}, "run_times": {"this_property": ["HSE06 single point with band energies (78 atoms, 8 k-points, bands at 4 k-points): 42 s on 32 vCPUs (Intel Xeon).", "r²SCAN single point, 2 runs (78 atoms): 12 s (18 k-points) and 20 s (60 k-points) on 16 vCPUs.", "r²SCAN single point with band energies, 2 runs (78 atoms, 18 k-points): 18 s (bands at 22 k-points) and 24 s (bands at 44 k-points) on 16 vCPUs (AMD EPYC).", "r²SCAN+SOC single point with band energies (78 atoms, 18 k-points, with a search for the band edges over many further k-points): 2.2 min on 16 vCPUs (AMD EPYC).", "Together these used 77 vCPU-minutes.", "Of these, the runs added for a study of the band edges with spin–orbit coupling (methods run: r²SCAN, r²SCAN+SOC) used 55 vCPU-minutes.", "A calculation may also rest on runs that weren't added for it."]}}